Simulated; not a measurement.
{"formula": "Rb2BaMo2O8", "space_group": "R-3m", "property": "phonon spectrum", "method": {"name": "harmonic phonons by finite displacements in r²SCAN", "program": "Our DFT code for the forces and phonopy 4.13 for the interpolation, with our own scripts for the force constants and sums", "known_error": "In our tests of r²SCAN, 11 of 136 crystals with a measured structure had an imaginary mode, and in 7 crystals whose lowest mode was at 20i to 73i cm⁻¹, VASP's lay within 9 cm⁻¹ of it."}, "notes": ["The force constants are from frozen waves at 4 distinct wavevectors, on a superlattice that is at least 12 Å across.", "The LO–TO splitting is from Born charges and ε∞ found by perturbation theory in our DFT code with r²SCAN.", "The optical frequencies at Γ are without the shift of the longitudinal modes.", "The zone's boundary is listed only where a wave doubles the cell.", "The dispersion's lines are in the reciprocal axes of the conventional cell, and run from Γ up to the wave that doubles the primitive cell. A point with * is interpolated, which is least sure for the lowest branches, and can make a real mode imaginary. At ζ = 0 the longitudinal modes have their shift for that direction.", "A negative frequency is an imaginary one.", "Wavevectors q are in the reciprocal axes of the conventional cell.", "The remaining notes are on the crystal's structure and ground state.", "In a wide-gap oxide of Ti, V, Nb, Ta, Mo or W, the gap in r²SCAN is typically 0 to 15% below the measured edge of absorption, by our tests."], "caution": "Some of these results are doubtful; see the notes after them.", "structure": {"cell": {"a": 6.072, "c": 22.213}, "sites": [["Rb", "6c", 0, 0, 0.1965], ["Ba", "3a", 0, 0, 0], ["Mo", "6c", 0, 0, 0.4013], ["O", "6c", 0, 0, 0.3221], ["O", "18h", 0.1597, 0.8403, 0.5733]], "relaxed_in": "r²SCAN", "starting_structure": "a calculated one from the Materials Cloud three-dimensional crystals database, as copied in the data set Massive Atomic Diversity"}, "values": {"has_imaginary_modes": true, "most_imaginary_frequency_cm-1": -48, "most_imaginary_at": "q = (0, 0, 3/2)", "highest_frequency_cm-1": 931, "optical_frequencies_at_gamma_cm-1": [-40, -40, 75, 75, 76, 76, 83, 83, 90, 92, 98, 120, 120, 123, 128, 128, 138, 138, 313, 313, 316, 316, 326, 326, 334, 348, 348, 378, 828, 828, 829, 829, 860, 864, 917, 920], "highest_longitudinal_frequency_at_gamma_cm-1": 931, "frequencies_at_zone_boundary_cm-1": {"q = (0, 0, 3/2)": [-48, -48, 41, 41, 43, 43, 72, 84, 84, 88, 88, 92, 98, 101, 109, 122, 122, 128, 134, 134, 147, 317, 317, 320, 320, 321, 321, 347, 347, 366, 375, 824, 824, 833, 833, 867, 900, 916, 931], "q = (1/2, 0, 1/2)": [-42, 37, 42, 57, 60, 61, 65, 70, 75, 81, 91, 91, 114, 119, 120, 130, 132, 133, 145, 151, 152, 302, 307, 310, 320, 324, 336, 341, 346, 360, 361, 825, 832, 843, 851, 866, 900, 916, 919], "q = (0, 1/2, 1)": [-38, 43, 45, 49, 51, 61, 67, 76, 85, 91, 95, 96, 102, 108, 119, 130, 135, 138, 144, 145, 155, 307, 309, 314, 322, 326, 326, 333, 346, 352, 364, 827, 830, 843, 861, 878, 888, 915, 918]}, "dispersion_cm-1": {"(ζ, 0, 0)": {"ζ = 0": [-40, -16, 0, 0, 0, 75, 75, 76, 83, 83, 90, 92, 93, 98, 120, 120, 123, 128, 128, 138, 168, 313, 313, 316, 324, 326, 329, 334, 348, 348, 378, 828, 828, 829, 860, 864, 903, 917, 920], "ζ = 3/4*": [-44, 26, 35, 39, 55, 58, 73, 74, 77, 91, 91, 95, 110, 114, 114, 121, 127, 128, 135, 138, 156, 311, 313, 315, 320, 321, 327, 345, 347, 358, 367, 824, 833, 835, 856, 861, 898, 916, 924], "ζ = 1*": [-46, -46, 28, 28, 55, 55, 58, 84, 84, 87, 87, 92, 98, 98, 116, 121, 121, 127, 135, 135, 151, 316, 316, 318, 318, 323, 323, 348, 348, 364, 376, 824, 824, 833, 833, 866, 900, 916, 931], "ζ = 3/2": [-38, 43, 45, 49, 51, 61, 67, 76, 85, 91, 95, 96, 102, 108, 119, 130, 135, 138, 144, 145, 155, 307, 309, 314, 322, 326, 326, 333, 346, 352, 364, 827, 830, 843, 861, 878, 888, 915, 918]}, "(ζ, ζ, 0)": {"ζ = 0": [-40, -16, 0, 0, 0, 75, 75, 76, 83, 83, 90, 92, 93, 98, 120, 120, 123, 128, 128, 138, 168, 313, 313, 316, 324, 326, 329, 334, 348, 348, 378, 828, 828, 829, 860, 864, 903, 917, 920], "ζ = 1/3*": [-22, -19, 56, 58, 58, 66, 66, 73, 82, 85, 92, 97, 99, 120, 122, 128, 134, 139, 142, 149, 154, 308, 310, 316, 321, 322, 331, 337, 337, 358, 362, 825, 827, 854, 861, 869, 891, 915, 917], "ζ = 1/2": [-38, 43, 45, 49, 51, 61, 67, 76, 85, 91, 95, 96, 102, 108, 119, 130, 135, 138, 144, 145, 155, 307, 309, 314, 322, 326, 326, 333, 346, 352, 364, 827, 830, 843, 861, 878, 888, 915, 918]}, "(0, 0, ζ)": {"ζ = 0": [-40, -40, 0, 0, 0, 75, 75, 76, 76, 83, 83, 90, 92, 98, 120, 120, 123, 128, 138, 138, 159, 313, 313, 316, 316, 326, 326, 348, 348, 359, 378, 828, 828, 829, 829, 864, 900, 917, 931], "ζ = 3/4*": [-44, -44, 20, 20, 45, 61, 61, 84, 84, 85, 85, 92, 95, 98, 121, 121, 121, 126, 136, 136, 153, 315, 315, 318, 318, 325, 325, 348, 348, 362, 377, 825, 825, 832, 832, 865, 900, 916, 931], "ζ = 3/2": [-48, -48, 41, 41, 43, 43, 72, 84, 84, 88, 88, 92, 98, 101, 109, 122, 122, 128, 134, 134, 147, 317, 317, 320, 320, 321, 321, 347, 347, 366, 375, 824, 824, 833, 833, 867, 900, 916, 931]}}, "density_of_states": {"bin_width_cm-1": 50, "percent_of_modes": [6, 22, 20, 3, 0, 0, 21, 5, 0, 0, 0, 0, 0, 0, 0, 0, 8, 7, 6], "percent_imaginary": 2.9}, "mean_frequency_cm-1": null, "zero_point_energy_meV_per_atom": null, "vibrational_entropy_J_per_K_mol_atoms": null, "isochoric_heat_capacity_J_per_K_mol_atoms": null}, "ground_state": {"method": "r²SCAN", "program": "our DFT code", "energy_above_hull_meV_per_atom": 0, "magnetic_order": "none"}, "notes_on_the_results": {"notes": ["There are imaginary modes at 4 of the 4 wavevectors that were calculated. The lowest calculated mode is 48i cm⁻¹ at q = (0, 0, 3/2). It has 52% of its kinetic energy on O and 46% on Ba, and moves the atoms mostly perpendicular to c. O moves furthest. So the crystal would distort at 0 K, unless zero-point motion prevents it. Heat can make such a structure stable, which harmonic phonons can't show.", "The sums over the modes don't count as values, since they need every mode to be real. With every imaginary mode, which is 2.9% of all, taken as a real one of the same size, the sums over the zone give a mean frequency of 313 cm⁻¹, a zero-point energy of 58.1 meV per atom, and at 298 K an entropy of 30.5 and a heat capacity of 19.8 J/(K·mol of atoms). The lowest gap in the spectrum runs from 168 to 302 cm⁻¹."]}, "run_times": {"this_property": ["Our DFT code, r²SCAN single point, 13 runs (13 atoms, 4×4×4 k-mesh): 12 to 26 s each on 4 vCPUs (AMD EPYC), summing to 4.6 min.", "Our DFT code, r²SCAN single point, 32 runs (26 atoms, 32 k-points): 13 to 22 s each on 16 vCPUs (AMD EPYC), summing to 9.2 min.", "Our DFT code, r²SCAN DFPT permittivity and Born charges with their ground state (13 atoms, 49 k-points, further k-points of its own for the field's response): 10 s on 16 vCPUs (AMD EPYC).", "phonopy, phonon spectrum and thermal properties from given force constants (13 atoms): 3 s on 4 vCPUs (AMD EPYC).", "phonopy, phonon density of states from given force constants (13 atoms): 2 s on 4 vCPUs (AMD EPYC).", "phonopy, phonon dispersion from given force constants (13 atoms): 1 s on 4 vCPUs (AMD EPYC).", "Together these used 2.8 vCPU-hours."]}}